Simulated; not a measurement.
{"material": "amorphous SiO₂/largely crystalline HfO₂ with an oxide layer of 75% Al and 25% Ca", "family": "dipole layers between amorphous silica and largely crystalline hafnia", "design": {"dopant": "Ca", "codopant": "Al", "share": 75}, "added_cations_1e14_per_cm2": {"Al": 5.44, "Ca": 1.81}, "method": "Learned potentials made this structure. NEP89 quenched the two films, and PET-MAD relaxed them, and then, with every mass set to 25 u, melted the middle of the stack at 5000 K, held it at 3200 K for 4.5 ps, cooled it to 1400 K in 9 ps and then to 100 K, and relaxed it. r²SCAN at 500 eV (PAW, Γ point, dipole correction) then relaxed it for up to 12 steps, towards 0.12 eV/Å. Atoms tagged 0 stayed where the potentials put them, and those tagged 2 moved as one body. The undoped stacks' and crystalline oxides' values were calculated beforehand in the DFT code, with the same PAW files. A threshold shift is the vacuum step of a blank, which is the same stack with a layer of HfO₂, less this stack's.", "check_against_measurements": "This method missed its check: for six elements, differences between mean shifts were 0.32 V off, where 0.25 was allowed and predicting no change gives 0.44. That supports a large change's direction, and not its size. The other quantities are unchecked. Measured with Al alone, in other stacks: +40 mV for each 10¹⁴/cm² (Suarez-Segovia et al., IEEE Electron Device Letters), and +0.12 V for 0.56 nm of its oxide (Zheng et al., IEEE Transactions on Electron Devices, 2022). No measured shift was compared for Ca.", "limits": "There is no silicon channel, gate metal or fixed charge, and the layer was put at the interface by hand. The potentials have no explicit long-range electrostatics. PET-MAD's energies favour large dipoles more than r²SCAN's do, so it probably exaggerates differences between layers. The slab's free faces can set its gap. The melt's height is fixed by an assumed volume for each oxide, which the added thickness mostly repeats.", "note": "This is one small glass. Its step scatters from glass to glass by 0.6 to 1.2 V, depending on the layer, so only the mean of many is a prediction. A state's shares are as the DFT code divides it among the atoms, and another division would give other shares.", "zero_of_the_shifts": "The blank only adds HfO₂ to HfO₂, which should shift nothing, yet its vacuum step lies 0.26 ± 0.05 V from that of the stack with no layer, for an unknown cause. So the zero of these shifts is unsure by about that much, and those from the blank were mostly more negative than the measured ones. This layer's mean shift is negative from the blank and positive from the stack with no layer, so the calculation doesn't show which way it moves a threshold.", "threshold_shift_of_all_cells_V": {"mean": -0.211, "standard_error": 0.076, "cells": 126, "mean_from_the_stack_with_no_layer": 0.06}, "r2SCAN": {"vacuum_step_hafnia_less_silica_eV": -1.038, "slab_gap_eV": 4.195, "highest_filled_state_shares": {"O": 0.95, "Si": 0.0, "Hf": 0.05, "Ca": 0.0, "Al": 0.0}, "lowest_empty_state_shares": {"O": 0.39, "Si": 0.0, "Hf": 0.61, "Ca": 0.0, "Al": 0.0}, "threshold_shift_V": 0.069, "largest_force_left_eV_per_angstrom": 0.059, "dopants": {"Al": {"effective_coordination_number": 3.9, "oxygen_bond_angstrom": 1.77, "share_of_its_oxygens_on_Si": 0.42, "share_of_its_oxygens_on_Hf": 0.53}, "Ca": {"effective_coordination_number": 5.57, "oxygen_bond_angstrom": 2.441, "share_of_its_oxygens_on_Si": 0.27, "share_of_its_oxygens_on_Hf": 0.73}}, "Si_O_Si_bridges": 42, "oxygens_on_one_Si": 12, "O_O_bonds": 0}, "structure_from_the_learned_potentials": {"cell_angstrom": [10.5, 10.5, 29.0], "elements": "O O O Si O O Si O O Si Si Si O O Si Si O Si O Si O Si Si Si O O Si O Si O O O Si Si O O Si O O Si O O Si O O O O O O O O O O Si O Si Si O O Si O O O O O O O O Si O O O O Hf Hf O O O O O O O O Hf Hf O O Hf O O O Hf O O O O Hf Hf O O O O Hf O Hf O O O Hf O Hf Hf O O O O O Hf Hf Hf O O O Hf Hf O O Hf O Hf O O O Hf O Hf O O O O Hf O Hf O O Ca Al O O O Al O Al O O Al Al O O O Al Ca O", "tags": "0110111100111100010000100000110111010111101111010000110011100111100010102121122122212112121111111122221112222122121112211221221112222211211222111111111111111111111", "positions_angstrom": [[9.99, 1.163, 5.604], [6.351, 1.428, 10.893], [4.947, 0.318, 12.931], [6.334, 0.602, 7.394], [10.376, 8.602, 9.544], [7.996, 4.046, 15.18], [7.598, 2.568, 14.658], [9.616, 9.926, 13.202], [8.33, 4.993, 8.097], [7.31, 4.896, 9.361], [10.324, 1.843, 9.542], [3.954, 8.728, 9.83], [7.7, 9.848, 11.316], [0.044, 3.184, 10.452], [10.016, 8.405, 7.985], [2.273, 7.023, 7.214], [2.165, 5.665, 6.316], [8.158, 6.334, 11.583], [5.89, 4.426, 8.68], [10.462, 2.546, 6.393], [2.137, 4.033, 8.386], [7.879, 7.685, 6.171], [4.162, 3.487, 11.623], [8.198, 4.75, 6.48], [9.816, 9.944, 7.484], [5.176, 10.099, 6.842], [4.969, 8.501, 7.064], [7.59, 0.715, 6.376], [7.262, 3.724, 12.058], [7.209, 6.279, 10.245], [8.616, 7.689, 7.608], [5.654, 3.724, 12.183], [0.193, 4.601, 11.201], [8.259, 9.279, 12.721], [2.608, 6.528, 8.739], [7.695, 3.768, 10.489], [9.007, 10.452, 6.159], [0.568, 4.415, 12.774], [3.78, 4.541, 10.467], [7.508, 0.522, 10.212], [1.238, 9.187, 11.643], [3.49, 7.952, 6.62], [3.793, 7.602, 12.656], [8.313, 7.68, 12.426], [8.848, 1.334, 9.93], [3.885, 1.987, 11.13], [8.546, 9.016, 5.407], [9.559, 5.731, 11.046], [6.987, 0.029, 8.759], [0.841, 7.789, 7.264], [8.214, 6.169, 5.637], [1.482, 3.083, 6.033], [3.758, 7.662, 11.026], [4.937, 0.773, 11.404], [6.249, 7.796, 6.326], [5.566, 3.624, 7.282], [2.57, 5.116, 9.528], [7.684, 5.203, 12.672], [0.84, 0.645, 9.904], [2.477, 4.132, 6.801], [10.492, 2.224, 7.976], [7.95, 2.618, 13.015], [4.63, 10.061, 10.42], [2.481, 9.191, 9.289], [3.156, 6.208, 13.117], [5.664, 2.043, 7.594], [4.088, 3.887, 6.653], [4.992, 8.235, 8.653], [1.105, 9.547, 10.109], [6.736, 4.058, 6.233], [1.455, 5.382, 10.623], [9.41, 3.754, 6.05], [3.498, 0.465, 21.579], [7.936, 0.506, 19.091], [2.085, 5.722, 22.064], [2.351, 2.167, 19.91], [2.082, 9.223, 19.837], [8.706, 2.223, 23.543], [8.708, 9.219, 23.545], [2.662, 4.419, 17.561], [0.97, 0.472, 21.778], [6.221, 3.974, 21.779], [0.648, 9.223, 23.59], [6.839, 5.691, 15.988], [10.002, 0.472, 23.171], [2.171, 5.906, 19.879], [4.836, 5.357, 19.692], [2.086, 9.222, 22.064], [6.011, 2.29, 14.782], [8.707, 5.724, 23.546], [4.708, 9.724, 15.479], [6.366, 3.999, 19.339], [7.334, 2.231, 19.856], [0.531, 2.686, 16.226], [7.559, 5.611, 20.035], [2.971, 8.699, 13.546], [4.645, 7.367, 19.772], [3.248, 0.541, 15.965], [8.749, 7.466, 21.586], [3.456, 9.22, 23.537], [8.75, 0.468, 21.588], [0.648, 2.223, 23.592], [1.513, 7.516, 18.821], [3.639, 7.632, 18.062], [0.97, 9.141, 13.593], [6.222, 0.474, 21.778], [3.496, 3.969, 21.581], [0.968, 3.972, 21.776], [4.749, 7.472, 23.165], [10.024, 7.534, 18.804], [7.338, 9.223, 22.071], [2.084, 2.223, 22.063], [7.75, 9.266, 19.997], [5.896, 2.222, 23.592], [4.342, 0.322, 17.644], [6.788, 4.638, 17.584], [1.474, 0.049, 15.044], [4.749, 0.471, 23.164], [10.002, 3.972, 23.17], [0.147, 0.817, 16.612], [9.623, 0.816, 18.308], [0.971, 7.471, 21.778], [6.223, 7.474, 21.78], [3.213, 3.984, 19.395], [4.749, 3.972, 23.165], [5.896, 5.722, 23.593], [5.743, 7.398, 16.17], [5.407, 8.978, 17.414], [1.906, 0.494, 17.559], [7.336, 2.223, 22.07], [3.454, 2.22, 23.534], [3.456, 5.723, 23.535], [0.649, 5.721, 23.59], [10.002, 7.471, 23.17], [7.13, 10.137, 17.264], [8.239, 7.38, 19.501], [3.498, 7.468, 21.579], [4.778, 2.836, 19.034], [6.374, 7.558, 18.664], [8.747, 3.97, 21.588], [7.337, 5.723, 22.072], [5.896, 9.224, 23.592], [3.243, 0.356, 19.353], [8.755, 6.598, 16.098], [5.075, 4.926, 15.207], [9.918, 5.112, 14.68], [2.176, 4.847, 13.387], [4.837, 9.42, 19.576], [3.417, 3.583, 13.108], [0.236, 7.499, 14.39], [5.397, 9.423, 13.882], [8.456, 1.364, 15.401], [8.002, 10.17, 15.653], [9.564, 9.464, 16.097], [7.244, 9.563, 14.09], [10.13, 7.742, 16.068], [2.013, 3.578, 16.213], [3.358, 2.506, 15.565], [5.317, 7.869, 13.121], [1.792, 4.88, 15.074], [4.646, 3.366, 14.607], [3.392, 6.456, 15.952], [1.223, 7.484, 16.863]]}, "structure_after_r2SCAN": {"cell_angstrom": [10.5, 10.5, 29.0], "elements": "O O O Si O O Si O O Si Si Si O O Si Si O Si O Si O Si Si Si O O Si O Si O O O Si Si O O Si O O Si O O Si O O O O O O O O O O Si O Si Si O O Si O O O O O O O O Si O O O O Hf Hf O O O O O O O O Hf Hf O O Hf O O O Hf O O O O Hf Hf O O O O Hf O Hf O O O Hf O Hf Hf O O O O O Hf Hf Hf O O O Hf Hf O O Hf O Hf O O O Hf O Hf O O O O Hf O Hf O O Ca Al O O O Al O Al O O Al Al O O O Al Ca O", "tags": "0110111100111100010000100000110111010111101111010000110011100111100010102121122122212112121111111122221112222122121112211221221112222211211222111111111111111111111", "positions_angstrom": [[9.99, 1.163, 5.604], [6.346, 1.459, 10.871], [4.912, 0.276, 12.854], [6.334, 0.602, 7.394], [10.38, 8.616, 9.543], [7.859, 4.055, 15.156], [7.479, 2.579, 14.631], [9.581, 9.95, 13.136], [8.33, 4.993, 8.097], [7.31, 4.896, 9.361], [10.318, 1.843, 9.536], [3.945, 8.778, 9.796], [7.64, 9.843, 11.298], [0.019, 3.194, 10.425], [10.016, 8.405, 7.985], [2.273, 7.023, 7.214], [2.165, 5.665, 6.316], [8.161, 6.346, 11.557], [5.89, 4.426, 8.68], [10.462, 2.546, 6.393], [2.137, 4.033, 8.386], [7.879, 7.685, 6.171], [4.16, 3.536, 11.605], [8.198, 4.75, 6.48], [9.816, 9.944, 7.484], [5.176, 10.099, 6.842], [4.969, 8.501, 7.064], [7.59, 0.715, 6.376], [7.253, 3.733, 12.037], [7.183, 6.274, 10.241], [8.616, 7.689, 7.608], [5.648, 3.795, 12.151], [0.158, 4.612, 11.167], [8.215, 9.288, 12.702], [2.608, 6.528, 8.739], [7.707, 3.762, 10.473], [9.007, 10.452, 6.159], [0.485, 4.42, 12.743], [3.802, 4.579, 10.435], [7.496, 0.528, 10.208], [1.292, 9.244, 11.617], [3.49, 7.952, 6.62], [3.754, 7.606, 12.632], [8.282, 7.69, 12.399], [8.855, 1.313, 9.938], [3.883, 2.035, 11.114], [8.546, 9.016, 5.407], [9.557, 5.772, 10.966], [6.987, 0.029, 8.759], [0.841, 7.789, 7.264], [8.214, 6.169, 5.637], [1.482, 3.083, 6.033], [3.752, 7.746, 11.01], [4.92, 0.805, 11.354], [6.249, 7.796, 6.326], [5.566, 3.624, 7.282], [2.57, 5.118, 9.52], [7.735, 5.196, 12.648], [0.858, 0.665, 9.881], [2.477, 4.132, 6.801], [10.492, 2.224, 7.976], [7.884, 2.607, 13.005], [4.599, 10.15, 10.308], [2.471, 9.2, 9.23], [3.091, 6.201, 12.989], [5.664, 2.043, 7.594], [4.088, 3.887, 6.653], [4.992, 8.235, 8.653], [1.118, 9.568, 10.079], [6.736, 4.058, 6.233], [1.464, 5.352, 10.632], [9.41, 3.754, 6.05], [3.273, 0.476, 21.493], [7.91, 0.541, 19.114], [1.861, 5.733, 21.978], [2.174, 2.179, 19.834], [1.856, 9.234, 19.742], [8.482, 2.234, 23.457], [8.483, 9.23, 23.458], [2.423, 4.452, 17.517], [0.746, 0.483, 21.692], [5.997, 3.984, 21.693], [0.424, 9.234, 23.504], [6.706, 5.76, 15.894], [9.777, 0.482, 23.085], [1.986, 5.926, 19.807], [4.657, 5.366, 19.645], [1.862, 9.233, 21.978], [5.885, 2.315, 14.729], [8.482, 5.734, 23.46], [4.655, 9.799, 15.438], [6.192, 4.03, 19.232], [7.155, 2.244, 19.761], [0.377, 2.745, 16.061], [7.358, 5.632, 19.964], [2.931, 8.653, 13.589], [4.429, 7.366, 19.688], [3.171, 0.593, 15.905], [8.525, 7.477, 21.5], [3.232, 9.231, 23.451], [8.525, 0.478, 21.502], [0.423, 2.234, 23.506], [1.324, 7.513, 18.725], [3.451, 7.65, 17.97], [0.932, 9.168, 13.546], [5.998, 0.485, 21.692], [3.272, 3.98, 21.494], [0.744, 3.983, 21.69], [4.525, 7.483, 23.079], [9.836, 7.523, 18.728], [7.113, 9.234, 21.985], [1.86, 2.234, 21.977], [7.564, 9.272, 19.918], [5.671, 2.233, 23.506], [4.206, 0.354, 17.604], [6.657, 4.744, 17.512], [1.407, 0.094, 14.97], [4.524, 0.482, 23.078], [9.777, 3.982, 23.084], [0.036, 0.869, 16.497], [9.541, 0.873, 18.22], [0.747, 7.482, 21.692], [5.998, 7.484, 21.694], [3.038, 3.997, 19.32], [4.525, 3.983, 23.079], [5.672, 5.732, 23.507], [5.642, 7.473, 16.108], [5.3, 9.038, 17.39], [1.78, 0.561, 17.464], [7.112, 2.234, 21.984], [3.23, 2.231, 23.448], [3.232, 5.734, 23.449], [0.425, 5.732, 23.504], [9.777, 7.482, 23.084], [7.054, 10.146, 17.259], [8.049, 7.387, 19.422], [3.274, 7.479, 21.493], [4.602, 2.898, 18.868], [6.173, 7.569, 18.612], [8.522, 3.981, 21.502], [7.112, 5.734, 21.986], [5.672, 9.235, 23.506], [3.039, 0.36, 19.273], [8.631, 6.638, 15.95], [4.947, 4.985, 15.151], [9.828, 5.053, 14.675], [2.101, 4.867, 13.316], [4.626, 9.42, 19.524], [3.378, 3.616, 13.068], [0.166, 7.522, 14.286], [5.34, 9.413, 13.86], [8.328, 1.374, 15.374], [7.895, 10.183, 15.648], [9.479, 9.495, 16.021], [7.195, 9.56, 14.062], [10.008, 7.765, 15.936], [1.876, 3.616, 16.133], [3.244, 2.561, 15.532], [5.278, 7.847, 13.114], [1.732, 4.926, 14.998], [4.537, 3.412, 14.591], [3.248, 6.554, 15.858], [1.06, 7.481, 16.771]]}, "run_times": ["melt and quench of 2 cells with the learned potential PET-MAD, 64 runs (163 atoms): 1,989 to 5,285 s each on 4 vCPUs (AMD EPYC, Intel Xeon).", "r²SCAN relaxation, 127 runs (163 atoms): 100 to 832 s each on 16 vCPUs (AMD EPYC, Intel Xeon).", "HSE06 single point, 4 runs (163 atoms): 403 to 799 s each on 16 vCPUs (AMD EPYC, Intel Xeon)."]}